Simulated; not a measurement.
{"formula": "LuRh2", "space_group": "Fd-3m", "property": "surface energy and work function", "of": {"face": "(1 1 1)", "terminations": ["Lu, with Rh at 0.53 Å beneath it as cut", "3 Rh, with Lu at 1.61 Å beneath it as cut"]}, "method": {"name": "r²SCAN on a slab", "program": "dft", "known_error": "In our r²SCAN tests, work functions were 0.2 eV too low on average and up to 0.7 (37 faces of 16 crystals), and five elements' mean surface energies within 21% of measurement; compounds' are untested."}, "notes": ["The surface stress is rough: in our test on one face of a metal, it went from 0.8 to 1.9 N/m with the mesh and the thickness.", "The cut breaks 37.8 Lu–Rh (3.07 Å), 12.6 Rh–Rh (2.62 Å) and 4.2 Lu–Lu (3.21 Å) bonds per nm², for the two new faces together.", "The slab's two sides differ, so its energy and stress are their means, and any pair of numbers is in the order of the terminations.", "The slab is bare and stoichiometric. A learned potential (PET-OMat) chose its cut and starting positions, from which r²SCAN relaxed it, with its middle held. A reconstruction may have been missed, and no other thickness was tried."], "values": {"mean_surface_energy_J_per_m2": 2.18, "work_function_eV": [3.69, 5.12], "mean_tensile_surface_stress_averaged_over_directions_N_per_m": 1.8, "outer_atoms_move_out_from_slab_middle_A": [{"Lu": -0.1}, {"Rh": -0.11}]}, "structure": {"origin_choice": 2, "cell": {"a": 7.415}, "sites": [["Lu", "8a", 0.125, 0.125, 0.125], ["Rh", "16d", 0.5, 0.5, 0.5]], "relaxed_in": "r²SCAN", "starting_structure": "a measured one from the Crystallography Open Database", "slab": {"atoms": 24, "thickness_A": 17.1, "surface_cell": {"a": 5.24, "b": 5.24, "gamma": 120.0}}}, "ground_state": {"method": "r²SCAN", "program": "dft", "energy_above_hull_meV_per_atom": 0, "magnetic_order": "none"}, "notes_on_the_results": {"notes": ["Another cut of this face gives 2.05 J/m², as the mean of its two sides.", "Another cut of this face gives 2.09 J/m²."]}, "run_times": {"this_property": ["The learned potential PET-OMat, first guess at the structure, which DFT may not use (6 atoms): 8 s on 4 vCPUs (AMD EPYC).", "The learned potential PET-OMat, screening and relaxations of candidate slabs, 3 runs (at most 112 atoms): from 37 s (1 face) to 2.6 min (7 faces) on 16 vCPUs, summing to 4.2 min.", "r²SCAN relaxation in a fixed cell, 8 runs (cell with vacuum): from 21 s (24 atoms, 49 k-points, 4 steps) to 3.0 min (60 atoms, 21 k-points, 6 steps) on 16 vCPUs, summing to 11 min.", "r²SCAN single point, 12 runs: from 27 s (12 atoms, 1,152 k-points) to 2.6 min (48 atoms, 66 k-points, cell with vacuum) on 16 vCPUs, summing to 17 min.", "r²SCAN single point, 3 runs (6 atoms): from 64 s (1,936 k-points) to 1.8 min (1,914 k-points) on 4 vCPUs (Intel Xeon), summing to 4.1 min.", "Together these used 8.8 vCPU-hours.", "These runs were for 8 cuts of its faces together."]}}